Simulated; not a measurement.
{"step": "SiHBr3* → SiBr3* + H*", "face": "hexagonal MoSi₂(10-11)", "about": "Part of a network of reactions for the thermal atomic layer deposition of MoSi2 on itself. The slab was cut from the crystal at rev-vdW-DF2's lattice (a = 4.612, c = 6.600 Å), and is 6.8 Å thick, with its lowest 45% of atoms held and Si outermost. In rev-vdW-DF2 it had the lowest surface energy, by only 0.7%, of 24 endings of 6 low-index faces that aren't polar, each in its smallest cell, at chemical potentials midway between those of the film's equilibria with its two neighbouring solids. In rev-vdW-DF2's tests of this slab with Cl, CO and an adatom, a finer k-mesh than the energies' moved an energy of adsorption by up to 0.02 eV (1.5%), a wider cell (where the site was the same) by 0.02 eV (1.3%), and more held layers by 0.03 eV (2.0%), where the percentages are of those energies' mean size. The solid MoSi2 of a cycle's reactions is the usual form, against which this one's static energy is +0.028 eV an atom in rev-vdW-DF2. The film is taken to be this form of the crystal, though it may grow in another, or be amorphous.", "method": "Plane-wave PAW DFT in our DFT code. rev-vdW-DF2 made the structures and vibrations, from starts that learned potentials proposed, and r²SCAN+rVV10, optB88-vdW and RPBE are single points on those structures. optB88-vdW is close kin to rev-vdW-DF2, so their agreement shows little, and RPBE has no dispersion, so it binds large fragments too weakly. A star marks what is adsorbed. Each fragment is alone in its cell on a clean face, where a film that grows is crowded and rough. Energies are electronic, with no zero-point energy unless they say so. The slab is Mo18Si42, with its lowest 27 atoms held, in a cell of 1.07 nm² by 22.5 Å, with a dipole correction. Its k-mesh is 2×2 shifted for structures and 3×3 for energies, which are extrapolated from a Gaussian smearing of 0.2 eV. Each energy had a search for lower electronic states. rev-vdW-DF2's also tested for a magnet, and the other methods have spin only where it found one. Wavenumbers are with the slab held still, so by the reduced mass the stretch of a bond to one of its atoms is too low, by up to about half where that atom is much the lighter. Reactants and products are each at their lowest found, and apart, from runs that aren't among those timed here. For a metal complex that any cycle doses, a whole silane, H2, O2, O3 and N2O, that is only among the forms in which it lands from the gas. Free molecules and solids were relaxed in rev-vdW-DF2 too, in cells and meshes of their own, and each method has one cutoff for them and the slab. Atoms count as bonded within 1.22 times the sum of their covalent radii plus 0.1 Å, and hollows of different stacking aren't told apart.", "search": "The learned potential PET-MAD began 18 scans and 40 guesses with the bonds half made, and refined the lowest, which it also tried at 24 other places. Another learned potential climbed from 32 copies of the lowest tops. DFT tried 3 of the lowest paths, and a lower one may exist. Moves between sites and conformers are taken to be faster than the step. One calculator jumped between all these structures, which is the likely cause of any warning on its trajectory's energy.", "known_errors": ["Against 15 barriers of small molecules on Ru, Rh, Ir and NiAl, derived from measurements (three are those of functionals that match molecular beams, one of them RPBE), the mean absolute error was 0.41 eV (46% of the mean size) in rev-vdW-DF2, 0.50 (55%) in r²SCAN+rVV10, 0.35 (39%) in optB88-vdW and 0.16 (18%) in RPBE. On average rev-vdW-DF2 put the 7 from the gas 0.56 eV (77%) too low, the 5 splittings on the surface 0.29 eV (31%) too low and the 3 recombinations 0.28 eV (22%) too high. In rev-vdW-DF2, 29 differences between them of over 0.2 eV (0.87 on average) were 58% off, and 86% had the right sign. So rev-vdW-DF2 missed our pass mark (0.2 eV and 25%, with differences under 50% off and 85% right in sign). RPBE met it. Trends between faces are barely tested. No measured case had a halogen, a precursor or a large ligand, or was on Mo or a silicide.", "A random 162 steps were searched again on PET-MAD alone, about three times as hard and from another seed. In rev-vdW-DF2 its top was over 0.1 eV lower (about 14% of a typical barrier) in 24, and that much higher in 11. Only 10 of the lower ones were converged saddles that lead to the products, and those were at most 0.5 eV lower.", "As a test of the program alone, VASP made r²SCAN+rVV10 single points on the same structures for 1099 steps of smaller fragments without spin. Its barriers differed from our DFT code's by a mean 0.004 eV (0.6% of their mean size), and by at most 0.03."], "outcome": "The top is a saddle that was converged on DFT's forces, with a negative curvature along its mode. DFT relaxations from its two sides gave the structures before and after it. Those could stop at 0.05 eV/Å, so either may be a shelf and no true minimum. It's the highest point of a path of several stages, not all of which DFT followed. The reactants are still whole on both sides of this saddle, so it only changes how they're bound. ", "top_above_the_reactants_eV": {"rev-vdW-DF2": 0.26, "r²SCAN+rVV10": 0.29, "optB88-vdW": 0.33, "RPBE": 0.55, "range": "0.29 eV, 81% of their mean size (0.07 eV without RPBE)"}, "top_above_the_free_molecule_eV": {"rev-vdW-DF2": -0.25, "r²SCAN+rVV10": -0.24, "optB88-vdW": -0.3, "RPBE": 0.82, "range": "1.12 eV, 278% of their mean size (0.06 eV without RPBE)", "signs": "differ, but only by RPBE's"}, "reaction_energy_eV": {"rev-vdW-DF2": -0.82, "r²SCAN+rVV10": -0.96, "optB88-vdW": -0.73, "RPBE": -0.28, "range": "0.68 eV, 97% of their mean size (0.23 eV without RPBE)", "signs": "agree"}, "rates": {"about": "By transition-state theory, at kT/h over the highest in free energy of the top and the two sides, with no tunnelling, diffusion or count of equivalent paths. Where two fragments meet, a constant is per site, and is to be multiplied by both coverages. The adsorbate's atoms vibrate harmonically on a rigid slab, with imaginary modes and those under 50 cm⁻¹ raised to that, which understates the entropy of what is loosely bound.", "°C": [200, 300, 400], "forward": {"rev-vdW-DF2_zero_point_change_to_the_top_eV": -0.06, "rev-vdW-DF2_prefactor_over_the_top_at_300_°C_per_s": "2.5e+12", "log10_rate_constant_per_s": {"rev-vdW-DF2": [10.3, 10.7, 11.0], "r²SCAN+rVV10": [10.0, 10.4, 10.8], "optB88-vdW": [9.5, 10.0, 10.4], "RPBE": [7.1, 8.1, 8.8], "range": [3.2, 2.6, 2.2], "range_without_RPBE": [0.8, 0.7, 0.6]}}, "backward": {"rev-vdW-DF2_zero_point_change_to_the_top_eV": -0.02, "rev-vdW-DF2_prefactor_over_the_top_at_300_°C_per_s": "7.9e+12", "log10_rate_constant_per_s": {"rev-vdW-DF2": [1.6, 3.6, 5.0], "r²SCAN+rVV10": [-0.2, 2.1, 3.7], "optB88-vdW": [1.7, 3.7, 5.1], "RPBE": [4.1, 5.7, 6.8], "range": [4.3, 3.6, 3.1], "range_without_RPBE": [1.9, 1.6, 1.4]}}, "from_the_gas": {"about": "Of an ideal gas that is trapped at every collision, and then either leaves or takes this step, on 15 sites a nm².", "collisions_per_site_and_s_at_10_Pa": [4900.0, 4500.0, 4100.0], "log10_chance_per_collision": {"rev-vdW-DF2": [-1.7, -2.0, -2.2], "r²SCAN+rVV10": [-1.9, -2.2, -2.4], "optB88-vdW": [-1.2, -1.6, -1.9], "RPBE": [-13.1, -11.4, -10.3], "range": [11.9, 9.8, 8.4], "range_without_RPBE": [0.7, 0.6, 0.5]}}}, "in_rev-vdW-DF2": {"apart": {"SiHBr3*": "no bond to the slab", "SiBr3*": "Si to 1 Si; Br to 1 Mo and 1 Si", "H*": "H to 1 Mo and 1 Si"}, "along_the_path": {"before": {"eV_against_the_top_on_the_structures_mesh": -0.22, "parting_Si2–H3_Å": 1.48, "bonded": "no bond to the slab"}, "top": {"eV_against_the_top_on_the_structures_mesh": 0.0, "parting_Si2–H3_Å": 1.56, "bonded": "H to 1 Mo"}, "after": {"eV_against_the_top_on_the_structures_mesh": -0.81, "parting_Si2–H3_Å": 2.0, "bonded": "Si to 1 Mo and 1 Si; H to 1 Mo and 1 Si; Br to 1 Si"}}, "at_the_top": {"bonds_to_the_slab_Å": {"H3–Mo(s)": [1.97]}, "own_bonds_Å": {"Br1–Si2": 2.22, "Si2–H3": 1.56, "Si2–Br4": 2.23, "Si2–Br5": 2.24}, "bader_charge_e": -0.13, "bader_charges_e": {"Br1": -0.63, "Si2": 2.34, "H3": -0.6, "Br4": -0.62, "Br5": -0.61}, "work_function_eV": {"clean": 5.07, "with_it": 4.89}, "d_band_centre_of_the_bonded_atoms_when_clean_eV": -0.1, "largest_move_of_a_slab_atom_Å": 0.32, "wavenumbers_cm-1": "128i 17 23 28 49 68 93 105 113 222 422 441 459 691 1702", "structure_Å": "Br1 0.00 0.00 3.26; Si2 1.27 -1.44 2.15; H3 0.67 -1.59 0.71; Br4 0.87 -3.52 2.87; Br5 3.43 -1.02 2.56; Mo(s) 0.94 -0.97 -1.14"}}, "notes": ["SiHBr3* is taken as it lands from the gas, with no full bond from its Si to the slab. A form with one may be much lower, and may be the one in which it lands on another face.", "In RPBE the reactant lies above the free molecule at this structure, so that method's rates here mean little."], "doubts": ["Some of these results are doubtful; see the notes after them."], "notes_on_the_results": {"doubts": ["SiBr3* moves an atom of the slab by 1.1 Å, so it doesn't simply lie on the face as that was cut."]}, "run_times": ["a search for a fragment's poses with the learned potential PET-MAD (65 atoms): 350 s on 16 vCPUs (AMD EPYC).", "a search for a step's saddles with the learned potential PET-MAD (65 atoms): 1,217 s on 16 vCPUs (Intel Xeon).", "rev-vdW-DF2 search for a saddle and its ends in our DFT code, with the learned potential PET-MAD choosing the steps, 2 runs (65 atoms): 440 to 2,218 s each on 16 vCPUs (AMD EPYC, Intel Xeon).", "rev-vdW-DF2 relaxation of a slab in our DFT code (60 atoms): 35 s on 16 vCPUs (Intel Xeon).", "rev-vdW-DF2 single point on a slab in our DFT code, with a search for lower electronic states, 3 runs (60 to 65 atoms): 17 to 202 s each on 16 vCPUs (AMD EPYC).", "r²SCAN+rVV10 single point on a slab in our DFT code, with a search for lower electronic states, 2 runs (60 to 65 atoms): 61 to 292 s each on 16 vCPUs (AMD EPYC, Intel Xeon).", "optB88-vdW single point on a slab in our DFT code, with a search for lower electronic states, 2 runs (60 to 65 atoms): 54 to 101 s each on 16 vCPUs (Intel Xeon).", "RPBE single point on a slab in our DFT code, with a search for lower electronic states, 2 runs (60 to 65 atoms): 34 to 36 s each on 16 vCPUs (Intel Xeon).", "searches for saddles and their ends with a learned potential, and not DFT (65 atoms): 21 s on one shared H100.", "rev-vdW-DF2 force constants of an adsorbate by finite differences in our DFT code (65 atoms): 596 s on 16 vCPUs (Intel Xeon)."]}